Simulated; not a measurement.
{"formula": "Tl3UTe4", "space_group": "P2/c", "property": "altermagnetism and spin splitting", "method": {"name": "r²SCAN+rVV10", "program": "dft", "known_error": "Its classing of a given order agreed with a second analysis for all 137 antiferromagnets in our tests, so it is as sure as the calculated order and structure."}, "notes": ["The values leave out spin–orbit coupling.", "The remaining notes are on the crystal's structure and ground state.", "A partly filled 5f shell has several states in r²SCAN, and a calculation can end in one that is up to 0.1 eV per atom above the lowest, with another gap and another ranking of the magnetic orders.", "The moments on uranium are the spins alone, without the orbital moment, which opposes the spin and is usually as large or larger. The real moments on uranium, and their order, may be quite different, or they may vanish.", "r²SCAN+rVV10 can choose the wrong magnetic order, or give one to a crystal that really has none."], "caution": "The crystal's structure or ground state is in some doubt; see the notes after the results.", "structure": {"cell": {"a": 8.301, "b": 9.368, "c": 7.825, "beta": 109.28}, "sites": [["Tl", "2e", 0, 0.1013, 0.25], ["Tl", "2e", 0, 0.6218, 0.25], ["Tl", "2f", 0.5, 0.8886, 0.25], ["U", "2f", 0.5, 0.3819, 0.25], ["Te", "4g", 0.2734, 0.1601, 0.0306], ["Te", "4g", 0.2859, 0.3879, 0.5005]], "relaxed_in": "r²SCAN+rVV10", "starting_structure": "a calculated one from the Alexandria database"}, "values": {"is_altermagnet": false, "largest_spin_moment_within_a_sphere_μB": 1.86}, "ground_state": {"method": "r²SCAN+rVV10", "program": "dft", "energy_above_hull_meV_per_atom": 39, "magnetic_order": "antiferromagnetic"}, "notes_on_the_results": {"notes": ["In the calculated order, spins are opposed in all of the U–U pairs at 4.49 Å. The real crystal's pattern can be another.", "It isn't an altermagnet, since a translation takes one spin's atoms to the other's, which makes the two spins' bands the same at every k-point. None of the orders that were searched is one.", "The remaining notes are on the crystal's structure and ground state.", "The ground state's band edges weren't searched for again with spin–orbit coupling, so its gap with that may be too wide.", "In r²SCAN+rVV10, a gap as narrow as this crystal's is often half the real one, or less."]}}